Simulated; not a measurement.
{"formula": "TlTaS3", "space_group": "Pnma", "property": "relaxed structure and ground state", "method": {"name": "optB88-vdW", "program": "VASP 6.6.1", "in_general": "The crystal is relaxed with density functional theory in VASP, a plane-wave PAW code, using optB88-vdW, a nonlocal van der Waals functional, with spin. DFT starts from a learned potential's guess (PET-MAD or PET-OMat) where that lies near the starting structure, and from the starting structure too where the guess goes far. A few collinear magnetic orders are tried wherever a moment survives, and the relaxation keeps the starting symmetry unless such an order lowers it. All this is at 0 K, for perfectly ordered crystals, without zero-point energy, spin–orbit coupling or a Hubbard U. VASP gives the energies, forces and stresses, and our own optimiser moves the atoms and the cell, with the stress corrected for the finite cutoff.", "caveats": ["Spin–orbit coupling, which is left out, may narrow or close this gap. In our tests on 202 insulators with thallium, pooled over methods from PBE and r²SCAN to hybrids and G₀W₀, it took 0.15 eV off the gap in the median, and up to 1.0."]}, "structure": {"cell": {"a": 9.302, "b": 3.523, "c": 14.398}, "sites": [["Tl", "4c", 0.0305, 0.25, 0.1705], ["Ta", "4c", 0.339, 0.25, 0.9293], ["S", "4c", 0.2431, 0.25, 0.7852], ["S", "4c", 0.3098, 0.25, 0.5003], ["S", "4c", 0.4771, 0.25, 0.0994]], "relaxed_in": "optB88-vdW", "starting_structure": "a measured one from the Crystallography Open Database", "before_relaxation": {"space_group": "Pnma", "cell": {"a": 9.228, "b": 3.503, "c": 14.209}, "sites": [["Tl", "4c", 0.0272, 0.25, 0.1708], ["Ta", "4c", 0.3393, 0.25, 0.9306], ["S", "4c", 0.2454, 0.25, 0.7854], ["S", "4c", 0.3105, 0.25, 0.5015], ["S", "4c", 0.4758, 0.25, 0.1]]}}, "values": {"volume_Å3_per_atom": 23.59, "density_g_per_cm3": 6.78, "formation_energy_eV_per_atom": -0.909, "band_gap_eV": 0.5, "least_direct_gap_eV": 0.52, "magnetic_order": "none"}, "measured": ["Measured at an unlisted temperature: a = 9.228 Å, b = 3.503 Å and c = 14.209 Å (Teske et al., Zeitschrift für anorganische und allgemeine Chemie 628, 1511, 2002; COD 1535386). The relaxed volume is 2.7% larger. In the measured cell, the relaxed fractional coordinates put every atom within 0.04 Å of its measured place."], "notes_on_the_results": {"notes": ["Relaxed TlTaS₃: space group Pnma, 20 atoms in the primitive cell, 23.59 Å³ per atom, 6.78 g/cm³", "Neighbours: Tl has 8 S at 3.16 to 3.36 Å and 2 Tl at 3.52 Å. Ta has 6 S at 2.26 to 2.77 Å [TaS₆ octahedron, uneven bonds, angles 80 to 99°]. S1 has 1 Ta at 2.26 Å and 4 Tl (2 at 3.16 and 2 at 3.20 Å). S2 has 2 Ta at 2.46 Å (91° apart) and 3 Tl (1 at 3.20 and 2 at 3.36 Å). S3 has 3 Ta (2 at 2.49 and 1 at 2.77 Å) and 1 Tl at 3.35 Å. The shortest Ta–Ta distance is 3.52 Å.", "Formation energy: −0.909 eV per atom, from hcp Tl (space group P6_3/mmc), bcc Ta (space group Im-3m) and orthorhombic S₈ (space group Fddd).", "Magnetism: no moments survive from a start with parallel spins.", "Band gap (optB88-vdW): 0.50 eV, indirect, from a point near k = (0.08, 0, 0) to a point near k = (0.25, 0, 0). At their nearest, the two edges' k-points lie 0.11 Å⁻¹ apart. The least direct gap is 0.52 eV, at a point near k = (0.17, 0, 0). Spin–orbit coupling, which is left out, may narrow or close this gap. In our tests on 202 insulators with thallium, pooled over methods from PBE and r²SCAN to hybrids and G₀W₀, it took 0.15 eV off the gap in the median, and up to 1.0. Here k is in the reciprocal axes of the conventional cell."]}, "run_times": {"this_calculation": ["VASP, optB88-vdW single point, 2 runs (20 atoms): 3.9 min (64 k-points) and 14 min (12 k-points, spin-polarised, light settings) on 32 vCPUs.", "The learned potential PET-OMat, finite-difference Hessian to precondition DFT's relaxation, 2 runs (20 atoms): 10 to 11 s each on 4 vCPUs (AMD EPYC).", "VASP, optB88-vdW relaxation, 2 runs (20 atoms): 7.0 min (20 k-points, 6 steps) and 7.6 min (40 k-points, 3 steps) on 32 vCPUs (AMD EPYC).", "VASP, optB88-vdW single point with band energies (20 atoms, 40 k-points, bands at 112 k-points): 11 min on 32 vCPUs (AMD EPYC).", "Together these used 23 vCPU-hours."]}}